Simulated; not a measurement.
{"formula": "NaNiPO4", "space_group": "Pnma", "property": "Bader charges", "method": {"name": "r²SCAN+U (U = 2.4 eV on Ni), with Bader's analysis of the density", "program": "our DFT code", "known_error": "In our tests on over 100 crystals, our DFT code's and VASP's mean charges of an element differed by 0.01 e in the median, and by about 0.3 e at most, in perchlorates, where our DFT code's match a calculation with all the electrons."}, "notes": ["A Bader charge is not an oxidation state: in a salt it's usually smaller, and in an alloy it also counts how the atoms share the space.", "Our own script averages the atoms' charges, and gives any maximum of the density on a bond between two like atoms of a non-metal or metalloid to those atoms.", "The remaining notes are on the crystal's structure and ground state.", "In our tests on oxides of divalent Mn or Ni, the gap in r²SCAN with a U was mostly too narrow, by up to 1.8 eV.", "r²SCAN+U can choose the wrong magnetic order, or give one to a crystal that really has none."], "structure": {"cell": {"a": 8.819, "b": 6.682, "c": 4.984}, "sites": [["Na", "4c", 0.1466, 0.25, 0.477], ["Ni", "4a", 0, 0, 0], ["P", "4c", 0.3225, 0.25, 0.9678], ["O", "4c", 0.1449, 0.25, 0.9535], ["O", "4c", 0.382, 0.25, 0.261], ["O", "8d", 0.1224, 0.5631, 0.3218]], "relaxed_in": "r²SCAN+U (U = 2.4 eV on Ni)", "starting_structure": "a calculated one from the Materials Cloud three-dimensional crystals database, as copied in the data set Massive Atomic Diversity"}, "values": {"mean_charges_e": {"Na": 0.89, "Ni": 1.42, "P": 3.86, "O": -1.54}, "mean_basin_volumes_Å3": {"Na": 7.5, "Ni": 9.5, "P": 2.7, "O": 13.4}}, "ground_state": {"method": "r²SCAN+U", "program": "our DFT code", "energy_above_hull_meV_per_atom": 0, "magnetic_order": "antiferromagnetic"}, "run_times": {"this_property": ["Our DFT code, r²SCAN+U single point with Bader charges (28 atoms, 120 k-points, spin-polarised): 65 s on 16 vCPUs (AMD EPYC)."]}}